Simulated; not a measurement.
{"formula": "C3S8", "space_group": "P-1", "property": "Bader charges", "method": {"name": "r²SCAN+rVV10, with Bader's analysis of the density", "program": "our DFT code", "known_error": "In our tests on over 100 crystals, our DFT code's and VASP's mean charges of an element differed by 0.01 e in the median, and by about 0.3 e at most, in perchlorates, where our DFT code's match a calculation with all the electrons."}, "notes": ["Sites are numbered by element in the order of the structure's list, and are given only where an element's atoms differ by 0.05 e or more.", "A Bader charge is not an oxidation state: in a salt it's usually smaller, and in an alloy it also counts how the atoms share the space.", "Our own script averages the atoms' charges, and gives any maximum of the density on a bond between two like atoms of a non-metal or metalloid to those atoms."], "caution": "The crystal's structure or ground state is in some doubt; see the notes after the results.", "structure": {"cell": {"a": 4.321, "b": 9.102, "c": 11.715, "alpha": 101.72, "beta": 96.02, "gamma": 92.89}, "sites": [["C", "2i", 0.1416, 0.4694, 0.3116], ["C", "2i", 0.1775, 0.2923, 0.6795], ["C", "2i", 0.2125, 0.3624, 0.7952], ["S", "2i", 0.0265, 0.528, 0.8289], ["S", "2i", 0.0526, 0.6219, 0.4148], ["S", "2i", 0.108, 0.9545, 0.663], ["S", "2i", 0.1829, 0.1204, 0.9366], ["S", "2i", 0.3366, 0.9405, 0.8245], ["S", "2i", 0.3532, 0.13, 0.6163], ["S", "2i", 0.3628, 0.338, 0.3442], ["S", "2i", 0.4363, 0.3062, 0.9108]], "relaxed_in": "r²SCAN+rVV10", "starting_structure": "a measured one from the Crystallography Open Database"}, "values": {"mean_charges_e": {"C": -0.42, "S": 0.16}, "charges_of_unlike_sites_e": {"C1": -0.69, "C2": -0.28, "C3": -0.29, "S1": 0.36, "S2": 0.4, "S3": 0.02, "S4": 0.0, "S5": 0.02, "S6": 0.13, "S7": 0.21, "S8": 0.13}, "mean_basin_volumes_Å3": {"C": 10.3, "S": 24.1}}, "ground_state": {"method": "r²SCAN+rVV10", "program": "our DFT code", "energy_above_hull_meV_per_atom": 226, "magnetic_order": "none"}, "notes_on_the_results": {"notes": ["The remaining notes are on the crystal's structure and ground state.", "In our tests on crystals of molecules, so narrow a gap in r²SCAN+rVV10 was typically 25 to 40% narrower than HSE06's, which may itself be too narrow."]}, "run_times": {"this_property": ["Our DFT code, r²SCAN+rVV10 single point with Bader charges (22 atoms, 96 k-points): 17 s on 16 vCPUs (Intel Xeon)."]}}